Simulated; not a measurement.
{"formula": "LaAlSi", "space_group": "I4_1md", "property": "plasma frequency and Fermi velocity", "method": {"name": "r²SCAN", "program": "The DFT code and BoltzTraP2 26.3.1", "known_error": "In our tests on 28 metals, its plasma frequencies missed the measured ones by 13% in the median and were mostly too high, most of all in the magnets Fe and FeSn, at 1.7 and 2.6 times the measured."}, "notes": ["BoltzTraP2 interpolated the bands from 2360 irreducible k-points. The sums over the Fermi surface are at 300 K, without spin–orbit coupling. The plasma frequency is Drude's, unscreened. All electrons are taken to have one mean free path λ, which isn't calculated. Correlations that make electrons heavier are left out."], "caution": "Some of these results are doubtful; see the notes after them.", "structure": {"cell": {"a": 4.338, "c": 14.659}, "sites": [["La", "4a", 0, 0, 0], ["Al", "4a", 0, 0, 0.4167], ["Si", "4a", 0, 0, 0.5836]], "relaxed_in": "r²SCAN", "starting_structure": "a calculated one from the Materials Project"}, "values": {"plasma_frequency_eV": 1.43, "rms_fermi_velocity_1e5_m_per_s": 4.31, "resistivity_times_mean_free_path_1e-16_ohm_m2": 113, "lowest_plasma_frequency_eV": 1.32, "highest_plasma_frequency_eV": 1.48, "resistivity_times_mean_free_path_along_best_axis_1e-16_ohm_m2": 106, "resistivity_times_mean_free_path_along_worst_axis_1e-16_ohm_m2": 128}, "measured": ["Measured: plasma energy 1.49 eV (single crystal, 295 K, infrared reflectivity)."], "ground_state": {"method": "r²SCAN", "program": "dft", "energy_above_hull_meV_per_atom": 0, "magnetic_order": "none"}, "notes_on_the_results": {"notes": ["The plasma frequency is 1.48 eV in the ab plane and 1.32 along c, with a root mean square of 1.43. On their own k-mesh, these sums have 0.096 states per eV and atom at the Fermi level.", "The resistivity times λ is 106 × 10⁻¹⁶ Ω m² in the ab plane and 128 along c, with a harmonic mean of 113.", "In this method it has few carriers, whose number rests on a slight overlap of the bands, so these figures are only rough."]}, "run_times": {"this_property": ["r²SCAN single point with band energies, 2 runs (6 atoms, 400 k-points): 16 s (bands at 60 k-points) and 21 s (bands at 161 k-points) on 4 vCPUs (AMD EPYC).", "r²SCAN single point with band energies, 7 runs (6 atoms, 400 k-points): from 9 s (bands at 330 k-points) to 49 s (bands at 2,360 k-points) on 16 vCPUs (AMD EPYC), summing to 2.3 min.", "BoltzTraP2, band interpolation and Boltzmann transport, 5 runs (6 atoms): from 4 s (3 bands, 60 irreducible k-points) to 45 s (4 bands, 2,360 irreducible k-points) on 4 vCPUs (AMD EPYC), summing to 67 s.", "Together these used 43 vCPU-minutes."]}}